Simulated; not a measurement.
{"formula": "CeO2", "space_group": "Fm-3m", "property": "effective masses", "method": {"name": "r²SCAN without spin–orbit coupling or phonons, as the bare bands' conductivity masses, averaged over each edge's carriers at 300 K", "program": "The DFT code and BoltzTraP2 26.3.1"}, "notes": ["The distance to the next band is the least at one k-point, among the states within 0.1 eV of the edge.", "Coordinates of k are in the reciprocal axes of the conventional cell.", "The remaining notes are on the crystal's structure and ground state.", "The gap in r²SCAN is typically 20 to 30% too narrow, by our tests."], "caution": "Some of these results are doubtful; see the notes after them.", "values": {"electron_mass_mₑ": 6.4, "electron_density_of_states_mass_mₑ": 20, "effective_density_of_conduction_states_at_300_K_per_cm3": 2.3e+21, "conduction_bottom_at": "L", "distance_to_the_next_conduction_band_eV": 0.08, "hole_mass_mₑ": 1.5, "hole_density_of_states_mass_mₑ": 7.9, "effective_density_of_valence_states_at_300_K_per_cm3": 5.6e+20, "valence_top_at": "near k = (0.53, 0.53, 0)", "distance_to_the_next_valence_band_eV": 0.72}, "structure": {"cell": {"a": 5.438}, "sites": [["Ce", "4a", 0, 0, 0], ["O", "8c", 0.25, 0.25, 0.25]], "relaxed_in": "r²SCAN", "starting_structure": "a measured one from the Crystallography Open Database"}, "ground_state": {"method": "r²SCAN", "program": "dft", "energy_above_hull_meV_per_atom": 0, "magnetic_order": "none"}, "notes_on_the_results": {"notes": ["The conduction band may be cerium's 4f, which r²SCAN misplaces."], "on_the_method": {"known_error": "We have no test on bands as narrow as its electrons', whose masses depend strongly on the functional, and whose real carriers often hop as small polarons."}}, "run_times": {"this_property": ["r²SCAN single point with band energies, 6 runs (3 atoms, 6×6×6 k-mesh): from 2 s (bands at 1 k-point) to 6 s (bands at 320 k-points) on 4 vCPUs, summing to 23 s.", "BoltzTraP2, band interpolation and Boltzmann transport (3 atoms, 7 bands, 548 irreducible k-points): 17 s on 4 vCPUs (AMD EPYC).", "Together these used 2.7 vCPU-minutes."]}}